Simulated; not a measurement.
{"formula": "BeSnAsP", "space_group": "I2_12_12_1", "property": "point defect", "of": {"defect": "P on As's site"}, "method": {"name": "r²SCAN supercell at one k-point, searched from several starting structures in PBEsol, corrected for its size, and set against HSE06's band edges", "program": "VASP 6.6.1, with our DFT code for the band edges and the permittivity, and pydefect 0.10.1 for the correction"}, "notes": ["Charges from +2 to −2 were calculated, in a supercell of 48 atoms whose images lie 10.3 Å apart. There, at one mean-value k-point, away from Γ, VASP relaxed 13 defect structures with PBEsol, and then, with r²SCAN, the best at each charge that the defect held. A relaxation stops, often at its first step in the second functional, once it is predicted to gain under 4 meV more in the first or 8 meV in the second, and that gain is counted. One that runs out of steps may have up to 50 meV left. The size correction (after Kumagai and Oba) uses a static permittivity of 12.4 to 12.6 by axis.", "An electron that might trap itself beside it wasn't sought. Only the nearest neighbours are listed, so longer bonds may be left out."], "values": {"host_band_gap_eV": 1.38, "stable_charges": [0], "transition_levels": [], "formation_energy_with_fermi_level_at_valence_band_top_eV": {"0": -0.03}, "formation_energy_with_fermi_level_in_mid_gap_eV": -0.03, "growth_for_these_energies": {"favours_the_defect": "most", "chemical_potentials_from_elements_at_0_K_eV": {"P": -0.25, "As": -0.15}, "in_equilibrium_with": ["the phases into which the crystal would decompose, in its place", "elemental Sn", "solid BeP₂ from the Materials Project", "solid BeSnAs₂ from the Materials Project"]}}, "structure": {"cell": {"a": 5.509, "b": 5.508, "c": 11.087}, "sites": [["Be", "4c", 0, 0.25, 0.1321], ["Sn", "4c", 0, 0.25, 0.6268], ["As", "4b", 0.25, 0.443, 0], ["P", "4a", 0.2026, 0, 0.25]], "relaxed_in": "r²SCAN", "starting_structure": "a calculated one from the Open Quantum Materials Database"}, "ground_state": {"method": "r²SCAN", "program": "our DFT code", "energy_above_hull_meV_per_atom": 8, "magnetic_order": "none"}, "notes_on_the_results": {"notes": ["Aligned by the mean electrostatic potential, HSE06's valence-band top lies 0.23 eV below r²SCAN's, and its conduction-band bottom 0.15 eV above r²SCAN's, whose gap is 0.99 eV with the supercell's settings. These values leave out spin–orbit coupling, which narrows the ground state's gap by 0.04 eV. Unless it is said below, a deep level stays put while those edges move, so its depth changes by that edge's shift.", "The defect is neutral at every Fermi level, with no level in the gap.", "At a charge of 0, it has 2 Be at 2.21 Å and 2 Sn at 2.52 Å, where As had 2 Be at 2.27 Å and 2 Sn at 2.59 Å.", "These energies put the crystal 8 meV per atom above its competing phases of other formulas, which is within the functional's error, so it is taken as level with them, which narrows the chemical potentials' range or fixes them.", "When neutral it costs about nothing, so it mixes freely with the host.", "The remaining notes are on the crystal's structure and ground state.", "At its size, the gap in r²SCAN is typically 20 to 40% too narrow, by our tests, and can be under half the real one."], "on_the_method": {"known_error": "This sort of defect wasn't checked systematically, but donors' levels deeper than 0.1 eV were 0.4 eV from measured ones on average, and anion vacancies' 0.6 eV; formation energies were 0.5 eV off for Schottky and Frenkel pairs, nearly all in halides, and a like calculation of neutral oxygen vacancies was 0.8 eV off."}}, "run_times": {"this_property": ["Our DFT code, r²SCAN single point (8 atoms, 48 k-points): 8 s on 4 vCPUs (AMD EPYC).", "Our DFT code, HSE06 single point with band energies (8 atoms, 5×5×5 k-mesh, bands at 4 k-points): 99 s on 16 vCPUs (AMD EPYC).", "Our DFT code, r²SCAN single point with band energies (8 atoms, 128 k-points, bands at 4 k-points): 10 s on 4 vCPUs (AMD EPYC).", "Our DFT code, r²SCAN DFPT Γ-point phonons, permittivity and Born charges with their ground state (8 atoms, 128 k-points, 432-point k-mesh for the density and further k-points of its own for the field's response): 3.2 min on 16 vCPUs (AMD EPYC).", "pydefect, finite-size charge corrections, 11 runs: 2 to 3 s each on 4 vCPUs (AMD EPYC), summing to 23 s.", "Its runs, timed or not, include those on the perfect crystal, and any on an element, but not those behind its hull of competing phases."]}}